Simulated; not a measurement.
{"formula": "Na6(SO4)2ClF", "space_group": "Fm-3m", "property": "band gap", "method": {"name": "HSE06, without phonons or spin–orbit coupling, but for the values that name the coupling", "program": "dft"}, "values": {"band_gap_eV": 6.72, "gap_type": "direct", "valence_top_at": "Γ", "conduction_bottom_at": "Γ", "least_direct_gap_eV": 6.72, "band_gap_with_spin_orbit_eV": 6.72}, "structure": {"cell": {"a": 10.037}, "sites": [["Na", "24e", 0.2782, 0, 0], ["S", "8c", 0.25, 0.25, 0.25], ["Cl", "4a", 0, 0, 0], ["O", "32f", 0.3353, 0.3353, 0.3353], ["F", "4b", 0.5, 0.5, 0.5]], "relaxed_in": "r²SCAN", "starting_structure": "a measured one from the Crystallography Open Database"}, "ground_state": {"method": "r²SCAN", "program": "dft", "energy_above_hull_meV_per_atom": 0, "band_gap_eV": 5.62, "magnetic_order": "none"}, "notes_on_the_results": {"notes": ["The valence bands are as high at X, to within 0.01 eV.", "Spin–orbit coupling doesn't change the gap in r²SCAN on this structure, and so is taken not to change HSE06's."], "on_the_method": {"known_error": "In our tests on 19 crystals other than halides to which it gave over 6 eV, HSE06 missed the measured gap, mostly an edge of absorption, by 0.65 eV on average, and was usually too narrow."}}, "run_times": {"this_property": ["HSE06 single point with band energies (18 atoms, 3×3×3 k-mesh, bands at 3 k-points): 16 s on 16 vCPUs (AMD EPYC).", "r²SCAN+SOC single point with band energies (18 atoms, 4×4×4 k-mesh, with a search for the band edges over many further k-points): 7 s on 16 vCPUs (AMD EPYC).", "Together these used 6.1 vCPU-minutes.", "Of these, the runs added for a study of the band edges with spin–orbit coupling (methods run: r²SCAN+SOC) used 1.9 vCPU-minutes.", "A calculation may also rest on runs that weren't added for it."]}}